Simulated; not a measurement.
{"formula": "Sc3ZrCo8", "space_group": "R3m", "property": "magnetic ground state among collinear orders", "method": {"name": "r²SCAN", "program": "dft", "known_error": "On metals of V to Ni other than oxides and halides in our tests, it told rightly whether a magnet has a net moment or is an antiferromagnet in 82 of 96, made strong magnets' net moments 14% too large on average, and gave moments to 13 of 22 that have no magnetic order. Its competing phases and elements may have used any of our builds. Put on one zero, their energies agreed within 0.13 meV per atom in nine of ten, but about one magnetic run in fifty ended in another state."}, "notes": ["The moments are spins alone, and a site's is that within a sphere whose radius is about 0.4 of its atom's shortest bond.", "A label such as Sc1 counts that element's sites, in the structure's order.", "Moments that are too large can reverse the polarisation's sign, as they do in iron.", "r²SCAN puts the magnetic metals Cr, Fe and Co too low in energy beside many of their compounds, so one that has been made can seem unstable, most of all where that element is among its competing phases.", "In our tests r²SCAN made most magnetic metals' net moments too large, a few by over half. A weak moment can be several times too large, and even a large one may not be real."], "caution": "Some of these results are doubtful; see the notes after them.", "structure": {"cell": {"a": 4.88, "c": 23.907}, "sites": [["Sc", "3a", 0, 0, 0], ["Sc", "3a", 0, 0, 0.1242], ["Sc", "3a", 0, 0, 0.4977], ["Zr", "3a", 0, 0, 0.6233], ["Co", "3a", 0, 0, 0.3115], ["Co", "3a", 0, 0, 0.8112], ["Co", "9b", 0.1665, 0.8335, 0.8948], ["Co", "9b", 0.1667, 0.8333, 0.3945]], "relaxed_in": "r²SCAN", "starting_structure": "a calculated one from the Alexandria database"}, "values": {"magnetic_order": "ferromagnetic", "kind_of_order_is_decided_in_this_method": true, "net_moment_μB_per_formula_unit": 7.98, "magnetisation_T": 0.57, "site_moments_μB": {"Sc1": -0.4, "Sc2": -0.41, "Sc3": -0.39, "Zr": -0.44, "Co1": 1.42, "Co2": 1.48, "Co3": 1.44, "Co4": 1.46}, "spin_polarisation_at_fermi_level_percent": -44, "list_of_orders": [{"order": "parallel spins", "energy_meV_per_magnetic_atom": 0}, {"order": "spins opposed in none of the Co1–Co4 pairs at 2.43 Å, none of the Co2–Co4 pairs at 2.44 Å, all of the Co1–Co3 pairs at 2.44 Å and none of the Co2–Co3 pairs at 2.44 Å", "energy_meV_per_magnetic_atom": 28}, {"order": "spins opposed in all of the Co1–Co4 pairs at 2.43 Å, none of the Co2–Co4 pairs at 2.44 Å, none of the Co1–Co3 pairs at 2.44 Å and none of the Co2–Co3 pairs at 2.44 Å", "energy_meV_per_magnetic_atom": 34}]}, "ground_state": {"method": "r²SCAN", "program": "dft", "energy_above_hull_meV_per_atom": 7}, "notes_on_the_results": {"notes": ["By their coarse meshes of k-points, the list's energies can be several meV off.", "The polarisation is averaged over about 0.1 eV, and is negative since it favours the minority spin.", "The opposed moments on Sc and Zr are too small to count in the order's name, and over 0.5 μB they would make it ferrimagnetic.", "This is the lowest state found from 20 collinear starts. The list's distances and energies, per Co, are from rougher runs with fewer k-points, on the structure relaxed from parallel spins. With the two compared states relaxed and with the full k-points, the best other state of short period (spins opposed in none of the Co1–Co4 pairs at 2.43 Å, none of Co2–Co4 at 2.44 Å, all of Co1–Co3 at 2.44 Å and all of Co2–Co3 at 2.44 Å) lies 45 meV per Co higher. An order that turns over less often, as with two layers up and two down, or unevenly, as with one spin in four, lies closer to parallel spins, at +21 meV per Co with the full k-points, but isn't counted as the best other state. At least one more order whose period is longer than the shortest in its direction lies closer too, and isn't counted either. The list leaves out further states, from +42 up."]}}